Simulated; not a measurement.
{"formula": "Co5Ga6", "space_group": "Immm", "property": "electric field gradients and quadrupole couplings", "method": {"name": "r²SCAN", "program": "dft", "known_error": "In our tests on 74 crystals, none a known magnet or with a U, 83 quadrupole couplings lay typically 10% from the measured ones, but small ones can be far off, and in four salts with nearly degenerate d orbitals Fe's Mössbauer splittings were mostly 1.6 to 3 times too large."}, "notes": ["The gradients are for atoms at rest. Vzz is the tensor's principal value of largest size. A coupling is the size of eQVzz/h, for the isotope's tabulated quadrupole moment Q (Stone, IAEA, INDC(NDS)-0833, 2021). A site's number counts its element's sites in the structure's order.", "The gradients are those of the magnetic state, whose order, uneven filling of the orbitals or slight distortion can give a site a gradient or an asymmetry that the structure's symmetry forbids. Where it makes a site's atoms differ, the largest is given. An NQR line leaves out the hyperfine field of that order, which would split it.", "The remaining notes are on the crystal's structure and ground state.", "r²SCAN puts the magnetic metals Cr, Fe and Co too low in energy beside many of their compounds, so one that has been made can seem unstable, most of all where that element is among its competing phases.", "r²SCAN can give a metal moments that are too large, or that the real one lacks, and can choose the wrong order."], "caution": "Some of these results are doubtful; see the notes after them.", "values": {"sites": {"Co1": {"Vzz_1e21_V_per_m2": -1.22, "asymmetry": 0.47, "isotope": "59Co", "quadrupole_coupling_size_MHz": 12.4, "highest_NQR_line_MHz": 2.6}, "Co2": {"Vzz_1e21_V_per_m2": -0.78, "asymmetry": 0.28, "isotope": "59Co", "quadrupole_coupling_size_MHz": 7.91, "highest_NQR_line_MHz": 1.68}, "Co3": {"Vzz_1e21_V_per_m2": -0.65, "asymmetry": 0.66, "isotope": "59Co", "quadrupole_coupling_size_MHz": 6.61, "highest_NQR_line_MHz": 1.35}, "Ga1": {"Vzz_1e21_V_per_m2": 5.65, "asymmetry": 0.68, "Vzz_axis": "along a", "isotope": "69Ga", "quadrupole_coupling_size_MHz": 23.4, "highest_NQR_line_MHz": 12.5}, "Ga2": {"Vzz_1e21_V_per_m2": 4.72, "asymmetry": 0.19, "Vzz_axis": "towards a neighbouring Co", "isotope": "69Ga", "quadrupole_coupling_size_MHz": 19.5, "highest_NQR_line_MHz": 9.83}}}, "structure": {"cell": {"a": 4.039, "b": 5.594, "c": 12.073}, "sites": [["Co", "2a", 0, 0, 0], ["Co", "4i", 0, 0, 0.3277], ["Co", "4j", 0.5, 0, 0.1626], ["Ga", "4h", 0, 0.2353, 0.5], ["Ga", "8l", 0, 0.2575, 0.1622]], "relaxed_in": "r²SCAN", "starting_structure": "a calculated one from the Alexandria database"}, "ground_state": {"method": "r²SCAN", "program": "dft", "energy_above_hull_meV_per_atom": 11, "magnetic_order": "antiferromagnetic"}, "notes_on_the_results": {"notes": ["By Löwdin's projections, Ga1's p orbital along the axis of Vzz holds 0.70 electrons, and the two across it 0.81 each on average; Ga2's p orbital along the axis of Vzz holds 0.72 electrons, and the two across it 0.82 each on average. These counts move charge from anions to cations, so they compare only between sites with like neighbours, and to about 0.03 electron. In our tests an imbalance of under 0.2 electron followed the gradient poorly.", "At Co1, Co2 and Co3, a coarser mesh of k-points may change the gradient by up to a quarter, or by 0.04 × 10²¹ V/m² where it is small.", "The remaining notes are on the crystal's structure and ground state.", "In its magnetic order, a distortion strains the crystal by up to 0.5% and shifts atoms by up to 0.01 Å, which is averaged out in the structure that is given."]}, "run_times": {"this_property": ["r²SCAN single point with electric field gradients, 2 runs (22 atoms, spin-polarised): 2.1 min (384 k-points) and 4.2 min (784 k-points) on 16 vCPUs (AMD EPYC).", "r²SCAN single point (22 atoms, 400 k-points, spin-polarised): 2.5 min on 16 vCPUs (AMD EPYC).", "Together these used 2.3 vCPU-hours."]}}